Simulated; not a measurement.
{"material": "amorphous In₇₀Sn₁₈Zn₁₂ oxide", "family": "amorphous oxide semiconductors", "design": {"base": "In", "second": "Sn", "second_percent": 18, "third": "Zn", "third_percent": 12, "fourth": null, "fourth_percent": 0}, "nominal_atomic_percent": {"In": 27.67, "O": 60.47, "Sn": 7.11, "Zn": 4.74}, "method": "One cell of this glass, which learned potentials quenched from the melt and DFT then relaxed. One cell's values scatter about the glass's. Springs kept the hot anions from pairing. So fast a quench leaves more disorder than a real glass has, and the composition may really crystallise or unmix. VASP then calculated the cells in r²SCAN+rVV10 at one k-point, without spin. A cell counts as relaxed if no force is over 0.15 eV/Å. A learned potential proposes how the ions follow a strain or a field, and directions in which it slides are pinned. That can leave one cell's modulus a fifth too high. The moduli are Voigt's averages, an upper bound. Neighbours are counted within 1.32 times the cation's usual distance to its three nearest anions, and their means are over the cations. The mean bond length averages each kind of bond's median. The formation energy is from the elements' crystals and molecules, whose runs had their own cutoff and k-meshes, with no correction. The electrons' responses are plain r²SCAN's. The spectrum is of independent electrons on a finer mesh, with the empty bands raised by HSE06's shift. Tauc's line is fitted where α is 30,000 to 200,000 per cm, and no gap is given where it ends well below the cells' lowest transitions. The index is at 633 nm, from ε∞ in a finite field, with that spectrum's dispersion.", "check_against_measurements": {"summary": "Against measurements on dense films and bulk glasses of oxides and oxynitrides, this method's mean error, and its root-mean-square error in a change, were: density 1% low and 5% (45 cases); Young's modulus 18% low and 21% (29 cases); index 1% high and 3% (34 cases); dielectric constant κ 3% low and 37% (76 cases); Tauc gap 13% low and 23% (31 cases, and 1 with no value). Over amorphous materials of all sorts, they were 1% high and 2% for 50 bond lengths, and 1% high and 13% for 53 coordination numbers. No formation energy or thermal conductivity was compared.", "properties": {"density": {"bar": "met", "least_change_taken_as_resolved": "12%"}, "Young's modulus": {"bar": "missed, with an error in a change of 21% (23% among films), against a bar of 11% and 64% for predicting no change", "least_change_taken_as_resolved": "26%"}, "refractive index": {"bar": "missed, with an error in a change of 4.1% among films, against a bar of 3.5% and 19% for predicting no change", "least_change_taken_as_resolved": "7%"}, "dielectric constant κ": {"bar": "missed, with an error in a change of 37% (45% among films), against a bar of 15% and 90% for predicting no change", "least_change_taken_as_resolved": "57%"}, "mean bond length": {"bar": "missed, with an error in a change of 2.7% among films, against a bar of 2% and 22% for predicting no change", "least_change_taken_as_resolved": "4%"}, "mean coordination number": {"bar": "missed, with an error in a change of 13% (15% among films), against a bar of 10% and 69% for predicting no change", "least_change_taken_as_resolved": "17%"}}}, "atoms_in_the_cell": {"In": 28, "O": 61, "Sn": 7, "Zn": 5}, "density_g_per_cm3": 6.67, "youngs_modulus_gpa": 88.699, "mean_coordination": 5.35, "mean_bond_length_angstrom": 2.118, "formation_energy_ev_per_atom": -1.75, "bulk_modulus_gpa": 112.034, "shear_modulus_gpa": 32.418, "failures": [], "structure_from_the_learned_potential": {"cubic_cell_side_angstrom": 11.009, "positions_angstrom": {"In": [[3.968, 4.041, 2.941], [3.229, 5.935, 5.749], [1.69, 0.277, 8.742], [6.412, 7.51, 6.612], [6.553, 2.91, 4.713], [6.512, 6.415, 3.318], [1.009, 6.213, 2.985], [7.191, 9.085, 9.226], [5.22, 0.735, 3.004], [7.515, 2.707, 0.247], [4.948, 4.505, 7.973], [0.425, 6.346, 8.47], [5.595, 8.657, 1.151], [1.981, 0.732, 1.159], [7.367, 9.826, 4.139], [1.515, 8.485, 6.215], [5.845, 5.76, 0.044], [2.637, 5.31, 10.927], [10.71, 3.615, 10.965], [9.61, 1.171, 8.823], [3.417, 8.014, 8.972], [10.835, 9.402, 3.383], [4.378, 2.572, 10.818], [10.459, 1.794, 2.821], [4.397, 9.973, 6.526], [8.988, 7.495, 0.724], [1.793, 3.401, 8.094], [9.582, 6.986, 5.526]], "O": [[5.16, 6.737, 1.853], [0.306, 4.506, 7.139], [2.597, 9.633, 7.734], [8.149, 6.006, 2.032], [3.161, 0.965, 9.996], [9.019, 3.022, 1.829], [5.83, 3.837, 0.828], [4.45, 2.37, 4.164], [7.669, 9.057, 2.128], [0.441, 2.053, 0.984], [10.83, 2.199, 5.007], [5.119, 5.989, 6.55], [3.69, 8.991, 10.995], [0.474, 2.07, 9.133], [1.068, 10.311, 10.817], [4.935, 0.801, 7.285], [8.87, 1.151, 10.732], [6.32, 10.177, 10.822], [1.02, 4.778, 9.784], [7.592, 7.017, 4.878], [2.601, 5.253, 3.93], [6.914, 1.113, 1.669], [10.807, 8.043, 1.661], [2.284, 6.782, 7.468], [0.481, 7.658, 4.418], [6.18, 2.097, 9.637], [2.272, 6.764, 1.385], [8.484, 3.568, 4.5], [8.822, 5.291, 6.888], [7.011, 7.473, 10.828], [4.137, 6.306, 9.93], [9.64, 10.914, 2.506], [9.184, 9.204, 4.972], [7.862, 10.865, 8.123], [6.753, 0.811, 4.497], [10.892, 4.954, 1.743], [5.113, 9.646, 2.932], [3.307, 3.959, 6.64], [6.533, 5.083, 9.163], [3.071, 3.719, 1.149], [1.272, 7.876, 9.806], [1.479, 1.279, 3.198], [3.532, 3.758, 9.331], [2.127, 1.535, 6.94], [3.339, 8.113, 5.24], [8.719, 2.302, 7.296], [10.717, 10.483, 8.215], [5.26, 8.723, 8.181], [8.879, 3.949, 10.02], [6.066, 3.096, 6.744], [10.368, 5.276, 4.477], [3.342, 10.944, 4.923], [5.765, 4.603, 3.788], [0.551, 10.252, 5.346], [9.0, 9.355, 10.606], [4.059, 0.987, 1.312], [1.895, 9.666, 2.419], [9.755, 6.611, 9.858], [7.913, 7.53, 8.011], [6.093, 9.251, 5.617], [10.676, 7.853, 7.108]], "Sn": [[6.729, 1.497, 7.804], [1.557, 0.947, 5.124], [9.81, 3.655, 6.087], [1.721, 8.564, 0.708], [9.269, 4.644, 2.913], [8.379, 5.615, 8.813], [8.189, 10.727, 0.975]], "Zn": [[10.72, 9.211, 9.717], [4.048, 2.159, 6.166], [3.352, 9.314, 3.703], [9.909, 9.855, 6.607], [4.513, 10.795, 10.595]]}}, "structure_relaxed_by_dft": {"cubic_cell_side_angstrom": 11.002, "positions_angstrom": {"In": [[3.96, 4.032, 2.937], [3.223, 5.927, 5.74], [1.68, 0.271, 8.742], [6.406, 7.504, 6.606], [6.543, 2.925, 4.72], [6.503, 6.423, 3.324], [1.006, 6.197, 2.991], [7.193, 9.082, 9.215], [5.212, 0.744, 3.008], [7.511, 2.71, 0.251], [4.937, 4.505, 7.967], [0.429, 6.331, 8.452], [5.594, 8.655, 1.154], [1.976, 0.728, 1.171], [7.368, 9.836, 4.133], [1.512, 8.484, 6.212], [5.831, 5.76, 0.038], [2.624, 5.308, 10.92], [10.708, 3.602, 10.946], [9.605, 1.161, 8.816], [3.413, 8.013, 8.965], [10.825, 9.393, 3.392], [4.368, 2.566, 10.806], [10.45, 1.791, 2.83], [4.396, 9.959, 6.517], [8.987, 7.491, 0.728], [1.794, 3.391, 8.09], [9.576, 6.983, 5.531]], "O": [[5.152, 6.734, 1.85], [0.32, 4.498, 7.122], [2.592, 9.624, 7.729], [8.139, 6.012, 2.042], [3.183, 0.97, 9.949], [8.999, 3.01, 1.844], [5.817, 3.835, 0.828], [4.438, 2.369, 4.163], [7.678, 9.041, 2.128], [0.438, 2.053, 0.993], [10.813, 2.196, 5.009], [5.11, 5.99, 6.545], [3.692, 8.976, 10.996], [0.463, 2.075, 9.139], [1.08, 10.304, 10.797], [4.948, 0.792, 7.268], [8.869, 1.159, 10.727], [6.318, 10.166, 10.81], [1.015, 4.771, 9.77], [7.593, 6.994, 4.889], [2.582, 5.216, 3.935], [6.903, 1.104, 1.661], [10.803, 8.048, 1.661], [2.285, 6.772, 7.461], [0.492, 7.651, 4.42], [6.188, 2.096, 9.631], [2.264, 6.755, 1.393], [8.468, 3.588, 4.509], [8.837, 5.295, 6.897], [7.018, 7.456, 10.813], [4.13, 6.297, 9.912], [9.631, 10.903, 2.507], [9.174, 9.191, 4.966], [7.868, 10.852, 8.099], [6.769, 0.827, 4.496], [10.871, 4.962, 1.725], [5.122, 9.643, 2.935], [3.296, 3.954, 6.63], [6.524, 5.095, 9.149], [3.056, 3.707, 1.147], [1.286, 7.852, 9.806], [1.489, 1.289, 3.202], [3.525, 3.761, 9.326], [2.111, 1.527, 6.944], [3.342, 8.107, 5.236], [8.722, 2.308, 7.293], [10.714, 10.472, 8.212], [5.264, 8.716, 8.18], [8.865, 3.972, 10.028], [6.08, 3.113, 6.754], [10.369, 5.276, 4.473], [3.343, 10.946, 4.924], [5.747, 4.615, 3.796], [0.55, 10.246, 5.343], [8.997, 9.35, 10.594], [4.055, 0.978, 1.305], [1.891, 9.664, 2.42], [9.764, 6.631, 9.847], [7.925, 7.539, 7.994], [6.098, 9.247, 5.606], [10.67, 7.852, 7.111]], "Sn": [[6.73, 1.5, 7.793], [1.55, 0.949, 5.124], [9.803, 3.656, 6.084], [1.716, 8.555, 0.711], [9.26, 4.643, 2.912], [8.37, 5.633, 8.816], [8.192, 10.72, 0.968]], "Zn": [[10.71, 9.161, 9.686], [4.039, 2.154, 6.167], [3.354, 9.315, 3.698], [9.88, 9.843, 6.614], [4.506, 10.774, 10.577]]}}, "run_times": ["melt and quench on the learned potential PET-MAD-S 1.6 (with VASP's single points, to correct its pressure), 6 runs (101 to 102 atoms): 3,253 to 6,247 s each on 16 vCPUs (AMD EPYC).", "r²SCAN+rVV10 relaxation in VASP, 6 runs (101 to 102 atoms): 966 to 2,707 s each on 16 vCPUs (AMD EPYC).", "r²SCAN response to a field in VASP, 4 runs (101 to 102 atoms): 2,043 to 3,394 s each on 16 vCPUs (AMD EPYC).", "r²SCAN+rVV10 force constants in VASP, 4 runs (101 to 102 atoms): 1,265 to 2,723 s each on 16 vCPUs (AMD EPYC, Intel Xeon).", "r²SCAN+rVV10 elastic constants in VASP, 6 runs (101 to 102 atoms): 2,323 to 3,869 s each on 16 vCPUs (AMD EPYC, Intel Xeon).", "HSE06 levels in VASP, 4 runs (101 to 102 atoms): 300 to 469 s each on 16 vCPUs (AMD EPYC).", "r²SCAN optical spectrum in VASP, 4 runs (101 to 102 atoms): 1,347 to 1,659 s each on 16 vCPUs (AMD EPYC, Intel Xeon)."]}